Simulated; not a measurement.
{"formula": "Bi2TeO6", "space_group": "P2_1/c", "property": "Seebeck coefficient against doping and temperature", "of": {"carriers": "holes"}, "method": {"name": "Boltzmann equation at a constant relaxation time, on r²SCAN's bands with spin–orbit coupling", "program": "The DFT code and BoltzTraP2 26.3.1", "known_error": "In our only tests with gaps over 1 eV in r²SCAN, on three oxides and TiCoSb, whose gaps reach 2.2 eV, it fell short of all 14 measured coefficients, typically by a third."}, "notes": ["BoltzTraP2 interpolated the bands from 252 k-points that symmetry leaves distinct, and misses further points near the edges by about 3 meV.", "Each mass is that of one parabolic band with as many holes and the same conductivity or Seebeck coefficient.", "The values without an axis are for grains of all orientations side by side. In so low a symmetry the axes are the conductivity's principal ones, which are found anew at each doping and temperature.", "While one sign of carrier conducts, the coefficient depends on how the relaxation time changes with energy, and not on its length. The second set of values has scattering in proportion to the density of states, which in doped crystals missed measurements by more, nearly always falling short, and sometimes had the wrong sign.", "Doping only moves the Fermi level in the static crystal's bands, which is crude at 10²¹ per cm³. Phonon drag and polarons are left out, and whether the crystal can be so doped or so heated isn't calculated.", "The remaining notes are on the crystal's structure and ground state.", "With spin–orbit coupling a gap in r²SCAN is usually too narrow, so it needn't be nearer the real one than the gap without."], "caution": "Some of these results are doubtful; see the notes after them.", "values": {"net_doping_per_cm3": [1e+18, 1e+19, 1e+20, 1e+21], "seebeck_coefficient_microvolt_per_K": {"300 K": [797, 599, 402, 210], "600 K": [854, 655, 457, 258], "900 K": [887, 689, 490, 292]}, "seebeck_coefficient_with_scattering_by_density_of_states_microvolt_per_K": {"300 K": [703, 505, 310, 141], "600 K": [828, 630, 433, 243], "900 K": [897, 699, 501, 307]}, "seebeck_coefficient_by_axis_microvolt_per_K": {"best conducting": {"300 K": [786, 588, 390, 199], "600 K": [842, 644, 446, 247], "900 K": [881, 682, 484, 286]}, "second": {"300 K": [804, 606, 410, 224], "600 K": [867, 668, 470, 271], "900 K": [897, 699, 500, 302]}, "third": {"300 K": [808, 610, 411, 211], "600 K": [853, 654, 456, 257], "900 K": [882, 684, 485, 287]}}, "conductivity_over_relaxation_time_1e18_per_ohm_m_s": {"300 K": [0.0031, 0.031, 0.31, 2.8], "600 K": [0.0021, 0.021, 0.21, 2.0], "900 K": [0.0017, 0.017, 0.17, 1.6]}, "conductivity_over_relaxation_time_by_axis_1e18_per_ohm_m_s": {"best conducting": {"300 K": [0.0041, 0.041, 0.4, 3.6], "600 K": [0.0025, 0.025, 0.25, 2.4], "900 K": [0.0019, 0.019, 0.19, 1.9]}, "second": {"300 K": [0.003, 0.03, 0.29, 2.8], "600 K": [0.0022, 0.022, 0.22, 2.1], "900 K": [0.0019, 0.019, 0.19, 1.8]}, "third": {"300 K": [0.0023, 0.023, 0.22, 2.1], "600 K": [0.0015, 0.015, 0.15, 1.5], "900 K": [0.0012, 0.012, 0.12, 1.2]}}, "fermi_level_below_the_valence_band_top_eV": {"300 K": [-0.18, -0.12, -0.06, 0.01], "600 K": [-0.41, -0.3, -0.18, -0.05], "900 K": [-0.66, -0.48, -0.31, -0.12]}, "conductivity_mass_in_electron_masses": {"300 K": [9.1, 9.1, 9.2, 10], "600 K": [14, 14, 14, 14], "900 K": [17, 17, 17, 17]}, "seebeck_mass_in_electron_masses": {"300 K": [10, 10, 11, 10], "600 K": [8.1, 8.1, 8.1, 7.8], "900 K": [7.0, 7.0, 7.0, 6.9]}, "highest_power_factor_over_relaxation_time_1e10_W_per_m_K2_s": {"300 K": 12, "600 K": 13, "900 K": 14}, "doping_at_that_power_factor_per_cm3": {"300 K": 1e+21, "600 K": 1e+21, "900 K": 1e+21}, "seebeck_coefficient_at_that_power_factor_microvolt_per_K": {"300 K": 210, "600 K": 258, "900 K": 292}, "gap_of_these_bands_eV": 3.67}, "structure": {"cell": {"a": 5.453, "b": 6.813, "c": 9.426, "beta": 123.48}, "sites": [["Bi", "4e", 0.2901, 0.1055, 0.7693], ["Te", "2a", 0, 0, 0], ["O", "4e", 0.1354, 0.0913, 0.2248], ["O", "4e", 0.2648, 0.7799, 0.0977], ["O", "4e", 0.3117, 0.1455, 0.0067]], "relaxed_in": "r²SCAN", "starting_structure": "a calculated one from the Open Quantum Materials Database"}, "ground_state": {"method": "r²SCAN", "program": "dft", "energy_above_hull_meV_per_atom": 27, "magnetic_order": "none"}, "notes_on_the_results": {"notes": ["The holes are so heavy that they may hop rather than move in bands, which the calculation assumes.", "The bands have a gap of 3.67 eV, against a gap of 4.07 eV without spin–orbit coupling.", "Within 0.3 eV of their top, the valence bands have maxima at the zone-boundary point k = (0, 0, 0.5) (one valley), at the zone-boundary point k = (0.5, 0, −0.5) (one valley, 0.05 eV lower), at the zone-boundary point k = (0, 0, 0.5) (one valley, 0.06 eV lower), at a point near k = (0.1, 0.13, 0.38) (one valley, 0.14 eV lower) and further off at other points. Here k is in the reciprocal axes of the conventional cell. Valleys with a barrier of under 15 meV between them count as one.", "The highest power factor is sought among the dopings of 10¹⁷ to 10²¹ per cm³ that give the coefficient the carriers' own sign, and leave the Fermi level within 0.5 eV of the gap. At 300, 600 and 900 K it is still rising at one of those limits.", "The remaining notes are on the crystal's structure and ground state.", "The crystal's relaxation moved far from the starting structure.", "The crystal lies 27 meV per atom above another structure of this formula, one from our own calculations in space group P2_1/c too but with its atoms arranged differently.", "Another structure of this formula, one from the Materials Project in space group Cmce, lies 19 meV per atom below the crystal.", "Without spin–orbit coupling, a wide gap in r²SCAN of an oxide of Bi is typically within about 10% of the measured edge of absorption."]}, "run_times": {"this_property": ["r²SCAN+SOC single point with band energies, 3 runs (18 atoms, 36 k-points): from 32 s (bands at 48 k-points) to 66 s (bands at 122 k-points) on 16 vCPUs (AMD EPYC), summing to 2.7 min.", "BoltzTraP2, band interpolation and Boltzmann transport (18 atoms, 17 bands, 252 irreducible k-points): 5 s on 4 vCPUs (AMD EPYC).", "BoltzTraP2, band interpolation and search for valleys (18 atoms, 17 bands, 252 irreducible k-points): 3 s on 4 vCPUs (AMD EPYC).", "Together these used 43 vCPU-minutes."]}}